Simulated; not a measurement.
{"material": "amorphous Ge₀.₇Hf₀.₃O₂ on monolayer MoTe₂", "family": "amorphous insulators on monolayer channels", "design": {"channel": "MoTe2", "host": "Ge", "guest": "Hf", "share": 0.3, "nitrogen": 0}, "what": "one cell of amorphous Ge₀.₇Hf₀.₃O₂", "formula": "Hf11Ge26O74", "method": "Quenched from the melt with the learned potential PET-MAD, which also gave the vibrations, and relaxed with its cell in r²SCAN (our DFT code). The gap with vibrations is from one snapshot, so its difference from the gap at rest is noisy. A gap is at Γ. It passes over one filled level for every 20 anions, and up to as many empty ones that are spread over fewer than ten atoms. The optical permittivity is from r²SCAN in VASP.", "check_against_measurements": {"summary": "This method failed its check, against 20 barriers for holes by photoemission on MoS₂ and WS₂ of one or more layers. A change of insulator was 1.31 eV off (root mean square), where 0.5 was allowed and predicting no change gives 1.28. The values were 1.0 eV off, and the worst, one each of TiO₂ and ZnO, 2.5 eV. Three changes of channel on silica were 0.95 eV off, against 0.57. Six conduction edges by internal photoemission were from 0.4 eV too low to 1.4 eV too high. These figures are from before hydrogen was tethered to the anions in the melt. The channel's gap, which the barrier for electrons subtracts, is unchecked, as are the density, the permittivity and the bonds.", "properties": {}}, "caveats": ["By our own rule, a cell is partly crystallised if its cations' strongest Bragg peak is over half a perfect crystal's. Glassy ones have 0.15 to 0.4 of it, and some lie between.", "The hybrid's gaps of these glasses can miss those of real films by about 2 eV either way. Silica's is 9.9 eV against a measured 8.9 (Afanas'ev and Stesmans, 2000)."], "quench_ps": 14.4, "partly_crystallised": false, "density_g_cm3": 4.491, "optical_permittivity_zz": 2.728, "gap_ev": {"r2scan": 4.17, "hse06": 5.317, "dielectric_dependent_pbe0": 7.284, "dielectric_dependent_pbe0_with_vibrations": 6.89}, "cations": {"Ge": {"anions_around": 4.0, "median_bond_angstrom": 1.747}, "Hf": {"anions_around": 5.182, "median_bond_angstrom": 2.01}}, "largest_force_left_ev_angstrom": 0.029, "structure_from_learned_potential": {"lattice_angstrom": [[12.266, 0.0, 0.0], [0.0, 12.266, 0.0], [0.0, 0.0, 12.266]], "sites_fractional": [["Ge", 0.9107, 0.0956, 0.7688], ["O", 0.1662, 0.6339, 0.7427], ["Hf", 0.0147, 0.8713, 0.9221], ["O", 0.8868, 0.5706, 0.2805], ["O", 0.315, 0.8052, 0.5001], ["Ge", 0.6269, 0.8753, 0.0224], ["Ge", 0.7638, 0.5167, 0.842], ["O", 0.0975, 0.9242, 0.4483], ["O", 0.5672, 0.8029, 0.4408], ["O", 0.3536, 0.9483, 0.2666], ["O", 0.3212, 0.5646, 0.0255], ["Ge", 0.5879, 0.6512, 0.937], ["Hf", 0.8976, 0.385, 0.0271], ["O", 0.0027, 0.4633, 0.1197], ["O", 0.2675, 0.3456, 0.0741], ["O", 0.2253, 0.1299, 0.3728], ["O", 0.4415, 0.592, 0.5174], ["O", 0.955, 0.6394, 0.6242], ["O", 0.8586, 0.9547, 0.4369], ["Ge", 0.3367, 0.3513, 0.1995], ["O", 0.9818, 0.1231, 0.4052], ["O", 0.3204, 0.0053, 0.0692], ["Ge", 0.2563, 0.0136, 0.938], ["Ge", 0.6548, 0.4964, 0.1404], ["O", 0.9868, 0.7358, 0.8415], ["O", 0.0104, 0.2702, 0.0017], ["O", 0.778, 0.4949, 0.0791], ["O", 0.6985, 0.9805, 0.9641], ["O", 0.7559, 0.5448, 0.7021], ["O", 0.5546, 0.7897, 0.9341], ["Ge", 0.8138, 0.6304, 0.6053], ["Hf", 0.3967, 0.6208, 0.1557], ["O", 0.7618, 0.7628, 0.591], ["O", 0.6775, 0.0109, 0.5483], ["O", 0.4846, 0.7268, 0.261], ["Ge", 0.185, 0.494, 0.7496], ["Ge", 0.3839, 0.8928, 0.1399], ["O", 0.5292, 0.9111, 0.1278], ["Hf", 0.8347, 0.133, 0.4994], ["O", 0.9507, 0.9746, 0.8261], ["O", 0.6102, 0.1988, 0.9622], ["O", 0.3588, 0.0235, 0.8403], ["Hf", 0.0168, 0.3001, 0.6355], ["Ge", 0.7717, 0.6035, 0.3498], ["O", 0.5757, 0.2045, 0.587], ["O", 0.779, 0.5604, 0.4844], ["Ge", 0.0442, 0.7028, 0.7166], ["Ge", 0.9323, 0.9666, 0.1359], ["Ge", 0.3517, 0.0703, 0.7053], ["Hf", 0.1973, 0.8928, 0.5637], ["O", 0.9274, 0.8503, 0.0571], ["Ge", 0.0876, 0.1655, 0.0454], ["O", 0.194, 0.436, 0.8788], ["O", 0.7432, 0.1612, 0.3694], ["Hf", 0.6236, 0.8078, 0.2555], ["Ge", 0.5831, 0.0697, 0.6348], ["Ge", 0.6592, 0.2483, 0.0892], ["O", 0.014, 0.191, 0.7514], ["Ge", 0.7109, 0.0772, 0.2628], ["O", 0.7532, 0.7484, 0.3466], ["O", 0.5584, 0.5945, 0.0732], ["O", 0.2341, 0.3786, 0.3047], ["O", 0.1411, 0.1667, 0.1806], ["O", 0.6558, 0.427, 0.8804], ["O", 0.7019, 0.7972, 0.1144], ["O", 0.3161, 0.6248, 0.3122], ["O", 0.7977, 0.2689, 0.0857], ["O", 0.1912, 0.1393, 0.9496], ["O", 0.3853, 0.2211, 0.2221], ["O", 0.5033, 0.587, 0.8423], ["O", 0.1733, 0.9014, 0.9232], ["O", 0.6571, 0.5585, 0.2728], ["O", 0.3409, 0.7681, 0.0979], ["Hf", 0.4241, 0.7203, 0.4242], ["O", 0.8606, 0.0625, 0.6418], ["O", 0.0024, 0.3588, 0.325], ["Hf", 0.2863, 0.0972, 0.2343], ["O", 0.4156, 0.4661, 0.2099], ["O", 0.4228, 0.381, 0.912], ["O", 0.7255, 0.6416, 0.9048], ["O", 0.6597, 0.9537, 0.3187], ["O", 0.2295, 0.5094, 0.4906], ["O", 0.6083, 0.0623, 0.774], ["O", 0.6188, 0.1415, 0.1772], ["O", 0.3159, 0.4732, 0.6932], ["O", 0.1012, 0.5691, 0.3036], ["O", 0.8797, 0.2748, 0.5561], ["O", 0.4552, 0.0079, 0.6264], ["O", 0.0709, 0.4379, 0.6904], ["Ge", 0.9888, 0.9785, 0.3828], ["Ge", 0.3025, 0.4365, 0.9695], ["O", 0.1216, 0.2714, 0.5218], ["O", 0.013, 0.0401, 0.041], ["O", 0.0966, 0.8209, 0.6591], ["O", 0.2335, 0.0259, 0.6444], ["Ge", 0.6823, 0.102, 0.8878], ["O", 0.5915, 0.3677, 0.132], ["Ge", 0.2236, 0.5202, 0.3498], ["Ge", 0.9959, 0.4832, 0.2575], ["Hf", 0.7166, 0.8661, 0.4793], ["Ge", 0.3548, 0.4866, 0.5566], ["O", 0.8089, 0.1546, 0.8524], ["O", 0.4086, 0.3585, 0.5186], ["O", 0.0145, 0.9411, 0.2497], ["O", 0.8178, 0.0363, 0.1768], ["Ge", 0.5215, 0.4438, 0.8328], ["O", 0.3725, 0.2119, 0.7023], ["O", 0.882, 0.4521, 0.8782], ["Hf", 0.1051, 0.2403, 0.3696], ["Ge", 0.4677, 0.2889, 0.6283], ["O", 0.5273, 0.3955, 0.7005]]}, "structure_after_r2scan": {"lattice_angstrom": [[12.732, -0.227, 0.083], [-0.227, 11.877, 0.092], [0.083, 0.092, 12.317]], "sites_fractional": [["Ge", 0.8906, 0.125, 0.7628], ["O", 0.1226, 0.6172, 0.8123], ["Hf", 0.9808, 0.8876, 0.9163], ["O", 0.8964, 0.5491, 0.2904], ["O", 0.3173, 0.8151, 0.4723], ["Ge", 0.6105, 0.9012, 0.0103], ["Ge", 0.7653, 0.512, 0.8421], ["O", 0.073, 0.9027, 0.4639], ["O", 0.5794, 0.7832, 0.4325], ["O", 0.3733, 0.9399, 0.2501], ["O", 0.337, 0.5545, 0.0207], ["Ge", 0.5996, 0.6544, 0.9314], ["Hf", 0.9021, 0.3913, 0.0263], ["O", 0.0035, 0.4789, 0.1139], ["O", 0.2752, 0.3325, 0.0774], ["O", 0.215, 0.0935, 0.3698], ["O", 0.4352, 0.5986, 0.5078], ["O", 0.9533, 0.6256, 0.6325], ["O", 0.8535, 0.9629, 0.4534], ["Ge", 0.3417, 0.3423, 0.2012], ["O", 0.9896, 0.1155, 0.3986], ["O", 0.2799, 0.9868, 0.0741], ["Ge", 0.2273, 0.0084, 0.9412], ["Ge", 0.6713, 0.5075, 0.1388], ["O", 0.9633, 0.7627, 0.8165], ["O", 0.011, 0.2746, 0.0135], ["O", 0.7879, 0.5061, 0.0726], ["O", 0.6986, 0.9944, 0.9439], ["O", 0.7527, 0.5332, 0.7023], ["O", 0.5666, 0.7935, 0.9241], ["Ge", 0.8174, 0.624, 0.6099], ["Hf", 0.4118, 0.6152, 0.1479], ["O", 0.7671, 0.7575, 0.5958], ["O", 0.6506, 0.9846, 0.573], ["O", 0.4974, 0.7222, 0.2523], ["Ge", 0.1919, 0.5038, 0.7662], ["Ge", 0.3879, 0.8989, 0.115], ["O", 0.4977, 0.9675, 0.0535], ["Hf", 0.8532, 0.1522, 0.4895], ["O", 0.9245, 0.0019, 0.826], ["O", 0.6132, 0.2107, 0.9788], ["O", 0.3328, 0.0105, 0.8512], ["Hf", 0.0387, 0.312, 0.6167], ["Ge", 0.7951, 0.6056, 0.3571], ["O", 0.5399, 0.1937, 0.5722], ["O", 0.7866, 0.5521, 0.4881], ["Ge", 0.0401, 0.6918, 0.7254], ["Ge", 0.9235, 0.9608, 0.1452], ["Ge", 0.3402, 0.0546, 0.7151], ["Hf", 0.1976, 0.8786, 0.5493], ["O", 0.8988, 0.8534, 0.0552], ["Ge", 0.0856, 0.1679, 0.0546], ["O", 0.2177, 0.4128, 0.8736], ["O", 0.743, 0.1617, 0.3816], ["Hf", 0.6444, 0.7793, 0.2675], ["Ge", 0.5673, 0.068, 0.6437], ["Ge", 0.6696, 0.251, 0.1027], ["O", 0.0039, 0.2065, 0.7354], ["Ge", 0.7185, 0.0721, 0.2742], ["O", 0.781, 0.7528, 0.3576], ["O", 0.5739, 0.5959, 0.0708], ["O", 0.2423, 0.3731, 0.304], ["O", 0.1459, 0.1627, 0.1845], ["O", 0.6598, 0.4174, 0.882], ["O", 0.6692, 0.8362, 0.12], ["O", 0.3243, 0.6217, 0.2994], ["O", 0.8034, 0.2739, 0.092], ["O", 0.1781, 0.1424, 0.9516], ["O", 0.3802, 0.2077, 0.2303], ["O", 0.5158, 0.5806, 0.8448], ["O", 0.1351, 0.9032, 0.9153], ["O", 0.6835, 0.5911, 0.2626], ["O", 0.3656, 0.7622, 0.0825], ["Hf", 0.4268, 0.7259, 0.4086], ["O", 0.829, 0.0991, 0.6397], ["O", 0.0194, 0.3446, 0.3087], ["Hf", 0.2839, 0.0768, 0.2336], ["O", 0.427, 0.4563, 0.2054], ["O", 0.4351, 0.3663, 0.9211], ["O", 0.7318, 0.643, 0.8986], ["O", 0.6718, 0.9407, 0.3258], ["O", 0.2287, 0.5165, 0.4863], ["O", 0.5969, 0.1142, 0.7742], ["O", 0.6312, 0.1362, 0.1882], ["O", 0.3137, 0.5306, 0.698], ["O", 0.112, 0.5662, 0.2981], ["O", 0.9105, 0.2991, 0.5308], ["O", 0.4489, 0.9893, 0.6588], ["O", 0.1049, 0.4451, 0.6759], ["Ge", 0.9787, 0.9641, 0.3899], ["Ge", 0.3167, 0.4215, 0.969], ["O", 0.1375, 0.2619, 0.5099], ["O", 0.0094, 0.0374, 0.054], ["O", 0.1328, 0.7687, 0.6465], ["O", 0.2331, 0.0059, 0.6426], ["Ge", 0.6782, 0.1284, 0.8855], ["O", 0.6135, 0.3728, 0.157], ["Ge", 0.2294, 0.5189, 0.3457], ["Ge", 0.0085, 0.478, 0.2524], ["Hf", 0.7148, 0.8661, 0.4902], ["Ge", 0.3438, 0.5011, 0.5628], ["O", 0.8005, 0.1906, 0.8492], ["O", 0.3843, 0.3639, 0.539], ["O", 0.9931, 0.9144, 0.259], ["O", 0.8326, 0.0509, 0.1968], ["Ge", 0.5302, 0.4331, 0.8379], ["O", 0.3578, 0.2021, 0.7102], ["O", 0.8826, 0.4552, 0.8762], ["Hf", 0.1177, 0.2267, 0.359], ["Ge", 0.451, 0.2834, 0.6338], ["O", 0.5206, 0.3863, 0.706]]}, "run_times": ["r²SCAN and HSE06 on the channel in our DFT code, 2 runs (3 to 12 atoms): 17 to 235 s each on 16 vCPUs (AMD EPYC, Intel Xeon).", "melt, quench and vibrations of the glass with PET-MAD, 6 runs (111 atoms): 2,242 to 2,909 s each on 4 vCPUs (AMD EPYC).", "r²SCAN relaxation of the glass in our DFT code, 6 runs (111 atoms): 162 to 898 s each on 16 vCPUs (AMD EPYC).", "levels of the glass in our DFT code, once with HSE06 and twice with dielectric-dependent PBE0, 6 runs (111 atoms): 508 to 974 s each on 16 vCPUs (AMD EPYC).", "melt and quench of the film with PET-MAD, 16 runs (162 atoms): 1,627 to 1,963 s each on 4 vCPUs (AMD EPYC, Intel Xeon).", "relaxation of the sheet on the film with PET-MAD and D3, 16 runs (198 atoms): 439 to 811 s each on 4 vCPUs (AMD EPYC, Intel Xeon).", "r²SCAN+rVV10 relaxation of the stack in our DFT code, 16 runs (198 atoms): 137 to 409 s each on 16 vCPUs (AMD EPYC)."]}